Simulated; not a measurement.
{"material": "amorphous Nb₅₀Zr₅₀ oxide", "family": "optical oxide films and glasses", "design": {"base": "Zr", "second": "Nb", "second_percent": 50, "third": null, "third_percent": 0, "fourth": null, "fourth_percent": 0}, "nominal_atomic_percent": {"Nb": 15.38, "O": 69.23, "Zr": 15.38}, "method": "One cell of this glass, which learned potentials quenched from the melt and DFT then relaxed. One cell's values scatter about the glass's. Springs kept the hot anions from pairing. So fast a quench leaves more disorder than a real glass has, and the composition may really crystallise or unmix. VASP then calculated the cells in r²SCAN+rVV10 at one k-point, without spin. A cell counts as relaxed if no force is over 0.15 eV/Å. A learned potential proposes how the ions follow a strain or a field, and directions in which it slides are pinned. That can leave one cell's modulus a fifth too high. The moduli are Voigt's averages, an upper bound. Neighbours are counted within 1.32 times the cation's usual distance to its three nearest anions, and their means are over the cations. The mean bond length averages each kind of bond's median. The formation energy is from the elements' crystals and molecules, whose runs had their own cutoff and k-meshes, with no correction. The electrons' responses are plain r²SCAN's. The spectrum is of independent electrons on a finer mesh, with the empty bands raised by HSE06's shift. Tauc's line is fitted where α is 30,000 to 200,000 per cm, and no gap is given where it ends well below the cells' lowest transitions. The index is at 633 nm, from ε∞ in a finite field, with that spectrum's dispersion.", "check_against_measurements": {"summary": "Against measurements on dense films and bulk glasses of oxides and oxynitrides, this method's mean error, and its root-mean-square error in a change, were: density 1% low and 5% (45 cases); Young's modulus 18% low and 21% (29 cases); index 1% high and 3% (34 cases); dielectric constant κ 3% low and 37% (76 cases); Tauc gap 13% low and 23% (31 cases, and 1 with no value). Over amorphous materials of all sorts, they were 1% high and 2% for 50 bond lengths, and 1% high and 13% for 53 coordination numbers. No formation energy or thermal conductivity was compared.", "properties": {"density": {"bar": "met", "least_change_taken_as_resolved": "12%"}, "Young's modulus": {"bar": "missed, with an error in a change of 21% (23% among films), against a bar of 11% and 64% for predicting no change", "least_change_taken_as_resolved": "26%"}, "refractive index": {"bar": "missed, with an error in a change of 4.1% among films, against a bar of 3.5% and 19% for predicting no change", "least_change_taken_as_resolved": "7%"}, "dielectric constant κ": {"bar": "missed, with an error in a change of 37% (45% among films), against a bar of 15% and 90% for predicting no change", "least_change_taken_as_resolved": "57%"}, "Tauc gap": {"bar": "missed, with an error in a change of 23%, against a bar of 9% and 39% for predicting no change", "least_change_taken_as_resolved": "26%"}, "mean bond length": {"bar": "missed, with an error in a change of 2.7% among films, against a bar of 2% and 22% for predicting no change", "least_change_taken_as_resolved": "4%"}, "mean coordination number": {"bar": "missed, with an error in a change of 13% (15% among films), against a bar of 10% and 69% for predicting no change", "least_change_taken_as_resolved": "17%"}}}, "known_limit": "In the comparison with measurements, five of nine films with much La or Zr had a calculated κ of 1.6 to 1.8 times the measured one, though two of LaLuO₃ had a third too little. So a rise in κ that comes from adding either may not be real.", "atoms_in_the_cell": {"Nb": 16, "O": 72, "Zr": 16}, "density_g_per_cm3": 4.92, "youngs_modulus_gpa": 109.159, "mean_coordination": 6.375, "mean_bond_length_angstrom": 2.072, "formation_energy_ev_per_atom": -3.213, "static_dielectric_constant": 24.621, "refractive_index": 2.211, "tauc_gap_ev": 4.215, "bulk_modulus_gpa": 103.308, "shear_modulus_gpa": 41.227, "electronic_dielectric_constant": 4.666, "hse06_gap_between_levels_at_gamma_ev": 4.14, "failures": [], "structure_from_the_learned_potential": {"cubic_cell_side_angstrom": 11.131, "positions_angstrom": {"Nb": [[5.635, 8.108, 2.49], [2.496, 5.679, 6.608], [10.837, 1.165, 3.056], [10.067, 8.862, 1.589], [10.943, 3.457, 6.154], [9.775, 9.254, 8.556], [2.736, 0.968, 7.028], [0.806, 11.109, 9.845], [6.0, 2.198, 0.709], [2.984, 4.263, 1.047], [4.115, 3.581, 8.996], [1.955, 10.285, 4.013], [1.206, 7.48, 10.264], [8.024, 5.404, 4.615], [4.402, 7.111, 10.985], [7.85, 8.355, 6.271]], "O": [[8.46, 9.762, 4.892], [3.063, 7.987, 10.018], [2.977, 10.588, 5.714], [7.998, 9.579, 1.146], [6.846, 6.451, 6.2], [8.447, 9.958, 7.251], [6.372, 7.147, 1.009], [4.213, 8.461, 4.016], [3.39, 6.183, 4.895], [7.961, 5.156, 2.843], [10.052, 1.937, 1.464], [9.519, 4.382, 10.238], [0.207, 2.755, 4.001], [4.819, 5.547, 9.87], [0.507, 7.923, 0.81], [9.796, 4.621, 4.881], [2.013, 10.98, 8.275], [2.651, 5.931, 0.169], [1.339, 3.316, 1.438], [4.54, 1.301, 6.087], [9.016, 7.335, 1.218], [1.313, 0.374, 2.44], [0.896, 1.771, 10.191], [7.027, 3.931, 5.146], [10.336, 4.729, 1.526], [7.38, 1.981, 7.733], [1.646, 8.566, 4.771], [4.719, 3.662, 1.457], [4.345, 6.629, 7.258], [5.694, 3.088, 9.985], [10.852, 9.487, 6.445], [6.136, 9.853, 3.239], [7.74, 6.183, 10.207], [8.373, 9.988, 9.791], [5.297, 4.015, 7.454], [2.201, 10.47, 10.915], [9.416, 1.869, 10.131], [2.333, 5.183, 2.719], [0.368, 6.028, 9.567], [3.72, 1.876, 8.4], [9.74, 7.505, 7.296], [8.895, 7.216, 4.995], [6.589, 0.845, 4.789], [9.254, 1.083, 4.276], [4.531, 1.064, 0.822], [2.679, 4.62, 8.117], [0.382, 0.048, 4.699], [0.546, 6.481, 3.863], [5.704, 7.886, 9.793], [6.353, 6.929, 3.808], [10.503, 8.649, 3.293], [0.595, 8.888, 9.177], [2.957, 3.413, 10.502], [7.261, 1.197, 1.832], [1.204, 6.916, 6.825], [10.486, 11.029, 8.433], [5.996, 9.044, 5.956], [2.255, 9.141, 2.429], [7.466, 3.612, 0.508], [1.457, 4.492, 5.54], [1.442, 2.143, 6.578], [10.507, 4.524, 7.54], [3.682, 0.001, 3.379], [7.021, 1.186, 10.494], [4.081, 6.97, 1.916], [9.637, 10.809, 2.279], [10.584, 10.41, 0.012], [9.566, 7.807, 9.873], [7.474, 7.793, 8.156], [9.968, 1.969, 6.582], [7.795, 4.773, 8.228], [4.721, 9.154, 0.928]], "Zr": [[9.465, 5.952, 8.808], [10.823, 3.099, 0.045], [8.452, 5.327, 0.862], [0.43, 4.602, 3.131], [7.825, 11.014, 3.346], [10.951, 7.743, 5.456], [9.771, 11.118, 6.036], [6.199, 6.15, 8.385], [7.837, 2.966, 9.45], [7.597, 8.237, 10.639], [5.051, 7.225, 5.463], [3.414, 10.59, 1.298], [5.005, 10.705, 4.891], [2.455, 7.22, 3.3], [8.692, 0.339, 0.245], [6.226, 2.501, 6.316]]}}, "structure_relaxed_by_dft": {"cubic_cell_side_angstrom": 11.142, "positions_angstrom": {"Nb": [[5.647, 8.134, 2.482], [2.493, 5.683, 6.604], [10.857, 1.164, 3.052], [10.08, 8.872, 1.585], [10.967, 3.457, 6.155], [9.798, 9.251, 8.562], [2.745, 0.972, 7.041], [0.824, 11.102, 9.843], [6.018, 2.2, 0.712], [2.979, 4.259, 1.056], [4.12, 3.605, 9.009], [1.965, 10.291, 4.038], [1.223, 7.473, 10.292], [8.028, 5.413, 4.615], [4.4, 7.106, 11.003], [7.862, 8.36, 6.279]], "O": [[8.471, 9.769, 4.916], [3.076, 8.013, 10.046], [2.987, 10.594, 5.728], [8.002, 9.596, 1.15], [6.855, 6.47, 6.215], [8.451, 9.968, 7.27], [6.382, 7.159, 1.01], [4.222, 8.474, 4.012], [3.384, 6.2, 4.891], [7.968, 5.166, 2.842], [10.083, 1.929, 1.459], [9.523, 4.393, 10.242], [0.19, 2.758, 4.006], [4.822, 5.543, 9.877], [0.521, 7.92, 0.821], [9.8, 4.633, 4.888], [2.015, 10.98, 8.278], [2.65, 5.949, 0.163], [1.336, 3.309, 1.459], [4.562, 1.278, 6.125], [9.02, 7.349, 1.209], [1.348, 0.387, 2.454], [0.89, 1.759, 10.183], [7.015, 3.952, 5.146], [10.338, 4.723, 1.523], [7.399, 1.989, 7.745], [1.649, 8.57, 4.783], [4.714, 3.678, 1.456], [4.357, 6.625, 7.252], [5.696, 3.08, 9.992], [10.868, 9.489, 6.478], [6.162, 9.853, 3.256], [7.748, 6.197, 10.21], [8.388, 10.002, 9.799], [5.285, 4.003, 7.456], [2.197, 10.459, 10.934], [9.416, 1.884, 10.149], [2.32, 5.211, 2.699], [0.379, 6.03, 9.579], [3.691, 1.899, 8.42], [9.733, 7.51, 7.291], [8.898, 7.229, 4.991], [6.612, 0.838, 4.81], [9.282, 1.073, 4.275], [4.533, 1.082, 0.844], [2.678, 4.637, 8.119], [0.373, 0.018, 4.692], [0.538, 6.494, 3.864], [5.698, 7.887, 9.804], [6.355, 6.936, 3.806], [10.514, 8.658, 3.293], [0.597, 8.888, 9.195], [2.925, 3.452, 10.506], [7.271, 1.206, 1.85], [1.204, 6.926, 6.829], [10.492, 11.038, 8.448], [6.003, 9.047, 5.962], [2.259, 9.161, 2.437], [7.46, 3.626, 0.511], [1.458, 4.499, 5.518], [1.45, 2.14, 6.565], [10.524, 4.536, 7.536], [3.697, 11.135, 3.396], [7.023, 1.18, 10.52], [4.085, 6.982, 1.911], [9.654, 10.82, 2.274], [10.595, 10.402, 0.005], [9.574, 7.812, 9.875], [7.481, 7.82, 8.181], [9.982, 1.974, 6.573], [7.798, 4.784, 8.234], [4.731, 9.18, 0.957]], "Zr": [[9.485, 5.948, 8.816], [10.844, 3.104, 0.029], [8.46, 5.34, 0.865], [0.424, 4.608, 3.135], [7.841, 11.032, 3.352], [10.966, 7.744, 5.455], [9.788, 11.125, 6.065], [6.212, 6.172, 8.393], [7.834, 2.977, 9.462], [7.596, 8.253, 10.631], [5.055, 7.228, 5.455], [3.407, 10.623, 1.312], [5.014, 10.705, 4.912], [2.45, 7.234, 3.292], [8.713, 0.328, 0.239], [6.245, 2.494, 6.315]]}}, "run_times": ["melt and quench on the learned potential PET-MAD-S 1.6 (with VASP's single points, to correct its pressure), 6 runs (104 atoms): 6,371 to 9,481 s each on 4 vCPUs (AMD EPYC).", "r²SCAN+rVV10 relaxation in VASP, 6 runs (104 atoms): 423 to 1,470 s each on 16 vCPUs (AMD EPYC, Intel Xeon).", "r²SCAN response to a field in VASP, 4 runs (104 atoms): 3,438 to 4,206 s each on 16 vCPUs (AMD EPYC).", "r²SCAN+rVV10 force constants in VASP, 4 runs (104 atoms): 559 to 799 s each on 16 vCPUs (AMD EPYC, Intel Xeon).", "r²SCAN+rVV10 elastic constants in VASP, 6 runs (104 atoms): 889 to 1,486 s each on 16 vCPUs (AMD EPYC, Intel Xeon).", "HSE06 levels in VASP, 4 runs (104 atoms): 270 to 340 s each on 16 vCPUs (AMD EPYC, Intel Xeon).", "r²SCAN optical spectrum in VASP, 4 runs (104 atoms): 710 to 1,347 s each on 16 vCPUs (AMD EPYC)."]}